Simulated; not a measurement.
{"formula": "YPu4O10", "space_group": "I4/m", "property": "relaxed structure and formation energy", "method": {"name": "r²SCAN+U (U = 1 eV on Pu)", "program": "dft", "known_error": "On 18 oxides and halides of Np and Pu in our tests, each left out of the fit of its elements' energies, it missed measured formation enthalpies by 0.04 eV per atom on average, but, partly against estimated enthalpies, it put some halides 0.05 to 0.27 too low."}, "notes": ["A learned potential took the relaxation's first steps, and DFT finished it. No distortion of lower symmetry was looked for, except any that an order of spins or orbitals brings, so the crystal may be unstable against one.", "The values with spin–orbit coupling rest on a further run, with no atom moved and the spins started along c. All the others leave it out.", "The hull is built from a list of measured and predicted phases of these elements, in the same method. Most of those were relaxed by a learned potential and then loosely by DFT, which in a few left the potential's cell as it was.", "The energies of the metals with a U, and of O₂, F₂ and Cl₂, each have a shift that is fitted to measured formation enthalpies.", "The density takes Pu's mass number as 244.", "The states at the Fermi level are averaged over about 0.1 eV.", "A label such as O1 counts that element's sites, in the structure's order.", "The formation energy is relative to hcp Y (ferromagnetic in r²SCAN, unlike the real metal; the moments lower that metal by about 40 meV per Y atom), Pu's fitted energy and O₂'s fitted energy.", "Our list of phases has no other structure of this formula, so none was compared.", "The moments on plutonium are the spins alone, without the orbital moment, which opposes the spin and is usually as large or larger. The real moments on plutonium, and their order, may be quite different, or they may vanish.", "Plutonium has no stable isotope, so this crystal is radioactive.", "The formation energy isn't corrected for spin–orbit coupling.", "r²SCAN+U can choose the wrong magnetic order, or give one to a crystal that really has none."], "caution": "Some of these results are doubtful; see the notes after them.", "values": {"formation_energy_eV_per_atom": -3.572, "energy_above_hull_meV_per_atom": 9, "band_gap_eV": 0.0, "states_at_fermi_level_per_eV_per_atom": 0.26, "unenhanced_sommerfeld_coefficient_mJ_per_K2_per_mol_of_atoms": 0.61, "density_g_per_cm3": 10.48, "volume_Å3_per_atom": 12.94, "magnetic_order": "ferromagnetic", "kind_of_order_is_decided_in_this_method": true, "net_moment_μB_per_formula_unit": 15.0, "band_gap_with_spin_orbit_eV": 0.0, "states_at_fermi_level_with_spin_orbit_per_eV_per_atom": 0.28, "dimensions_of_bonding": 3, "is_polar": false, "nearest_neighbours_Å": {"Pu–O": 2.3, "Y–O": 2.36}, "neighbours": {"Y": "8 O at 2.36 Å [YO₈ cube]", "Pu": "8 O (2 at 2.30, 2 at 2.31 and 4 at 2.33 Å) [PuO₈ cube]", "O1": "4 Pu at 2.33 Å", "O2": "3 Pu (1 at 2.30, 1 at 2.31 and 1 at 2.33 Å) and 1 Y at 2.36 Å"}, "shortest_distances_of_other_pairs_Å": {"Y–Pu": 3.78, "Pu–Pu": 3.79}, "lowest_mixture_of_other_formulas": [{"formula": "PuO2", "space_group": "Fm-3m", "share_of_atoms": 0.6, "formation_energy_eV_per_atom": -3.613, "structure_is_from": "the Materials Project"}, {"formula": "YPuO4", "space_group": "R-3m", "share_of_atoms": 0.4, "formation_energy_eV_per_atom": -3.532, "structure_is_from": "OQMD"}], "energy_above_that_mixture_meV_per_atom": 9}, "structure": {"cell": {"a": 8.475, "c": 5.405}, "sites": [["Y", "2a", 0, 0, 0], ["Pu", "8h", 0.2002, 0.3988, 0], ["O", "4d", 0, 0.5, 0.25], ["O", "16i", 0.0997, 0.2042, 0.2527]], "relaxed_in": "r²SCAN+U (U = 1 eV on Pu)", "before_relaxation": {"source": "a guess, made by putting other elements into another crystal's structure, and relaxing or resizing it with learned potentials", "space_group": "I4/m", "cell": {"a": 8.477, "c": 5.363}, "sites": [["Y", "2a", 0, 0, 0], ["Pu", "8h", 0.2011, 0.3989, 0], ["O", "4d", 0, 0.5, 0.25], ["O", "16i", 0.1004, 0.2036, 0.2535]]}}, "notes_on_the_results": {"notes": ["Through its 8 O, Y shares edges with 12 Pu. Through its 8 O, Pu shares edges with 3 Y and 9 Pu.", "The relaxed crystal is itself among the listed phases, one built by analogy with a form of YTh₄O₁₀.", "Occupations of the f shells' natural orbitals, out of 1 for each spin, with U = 1 eV on Pu: Pu, majority 0.99 × 2, 0.98, 0.89, 0.21, 0.13, 0.12 and minority 0.16, 0.08, 0.07, 0.06, 0.04 × 3. These 5f orbitals are found without spin–orbit coupling, which would mix them, so the real states are combinations of them.", "The electrons with a U may settle in several states, and this is the lowest that a search found in this cell.", "Its Fermi level lies about 0.7 eV below a gap of about 0.3 eV, with 1 hole between them for every 15 atoms.", "The crystal comes out as a metal with its U, which suits insulators: a U favours moments, and an order of charges or orbitals that would open a gap can be missed."]}, "run_times": {"relaxation_and_ground_state": ["The learned potential PET-OMat, first guess at the structure, which DFT may not use (15 atoms): 7 s on 4 vCPUs (AMD EPYC).", "r²SCAN+U single point, 5 runs (15 atoms, spin-polarised): from 36 s (32 k-points, light settings) to 1.7 min (160 k-points, light settings) on 4 vCPUs (Intel Xeon), summing to 4.6 min.", "r²SCAN+U single point, 12 runs (spin-polarised): from 25 s (15 atoms, 192 k-points, light settings) to 9.1 min (60 atoms, 48 k-points, light settings) on 16 vCPUs (Intel Xeon), summing to 30 min.", "r²SCAN+U single point, 2 runs (spin-polarised): 26 min (30 atoms, 280 k-points) and 39 min (60 atoms, 140 k-points) on 32 vCPUs (Intel Xeon).", "r²SCAN+U search for the lowest filling of the orbitals, 2 runs (15 atoms, 3×3×3 k-mesh, spin-polarised, light settings): 32 s to 2.5 min each on 4 vCPUs (Intel Xeon).", "r²SCAN+U relaxation, 3 runs (spin-polarised): from 3.6 min (15 atoms, 256 k-points, 7 steps) to 70 min (30 atoms, 120 k-points, 10 steps) on 16 vCPUs (Intel Xeon), summing to 84 min.", "r²SCAN+U relaxation, with its SCF unconverged, 2 runs (60 atoms, 64 k-points, spin-polarised): 87 min (7 steps) and 1.9 h (8 steps) on 32 vCPUs (Intel Xeon).", "r²SCAN+U relaxation, out of memory (60 atoms, 64 k-points, spin-polarised): 8 s on 32 vCPUs (Intel Xeon).", "r²SCAN+U single point, with its SCF unconverged (30 atoms, 280 k-points, spin-polarised): 33 min on 16 vCPUs (Intel Xeon).", "r²SCAN+U single point with band energies, 2 runs (15 atoms, 500 k-points, spin-polarised): 85 s (bands at 191 k-points) and 2.0 min (bands at 60 k-points) on 16 vCPUs (Intel Xeon).", "r²SCAN+U single point with density of states (15 atoms, 6×6×6 k-mesh, 12×12×12 k-mesh for the density of states, spin-polarised): 47 s on 16 vCPUs (Intel Xeon).", "r²SCAN+U+SOC single point with density of states (15 atoms, 6×6×6 k-mesh, 12×12×12 k-mesh for the density of states): 6.8 min on 16 vCPUs (Intel Xeon).", "Together these used 184 vCPU-hours."]}}